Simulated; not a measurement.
{"formula": "Ca(SCN)2", "space_group": "C2/c", "property": "point defect", "of": {"defect": "interstitial Ca"}, "method": {"name": "HSE06 supercell at one k-point, with the atoms held where r²SCAN left them after a search in PBEsol, and corrected for its size", "program": "VASP 6.6.1, with our DFT code for the band gap and the permittivities, and pydefect 0.10.1 for the correction"}, "notes": ["Charges from +2 to −4 were calculated, in a supercell of 56 atoms whose images lie 10.1 Å apart. There, at one mean-value k-point, away from Γ, VASP relaxed 17 defect structures with PBEsol, and then, with r²SCAN, the best at each charge that the defect held. A relaxation stops, often at its first step in the second functional, once it is predicted to gain under 4 meV more in the first or 8 meV in the second, and that gain is counted. One that runs out of steps may have up to 50 meV left. The size correction (after Kumagai and Oba) uses a static permittivity of 5.7 to 8.6 by axis.", "Only its likeliest places were calculated, so a lower one may have been missed. Only the nearest neighbours are listed, so longer bonds may be left out.", "The remaining notes are on the crystal's structure and ground state.", "The gap in r²SCAN is typically 20 to 30% too narrow, by our tests."], "caution": "Some of these results are doubtful; see the notes after them.", "structure": {"cell": {"a": 9.754, "b": 6.404, "c": 7.761, "beta": 90.29}, "sites": [["Ca", "4e", 0, 0.0883, 0.25], ["C", "8f", 0.1162, 0.3599, 0.8979], ["N", "8f", 0.0566, 0.2128, 0.95], ["S", "8f", 0.2006, 0.4426, 0.3233]], "relaxed_in": "r²SCAN", "starting_structure": "a measured one from the Crystallography Open Database"}, "values": {"host_band_gap_eV": 4.6, "stable_charges": [2, 0], "further_charges_may_be_stable": true, "transition_levels": [{"charges": "+2/0", "above_valence_band_eV": 2.54, "below_conduction_band_eV": 2.06}]}, "ground_state": {"method": "r²SCAN", "program": "our DFT code", "energy_above_hull_meV_per_atom": 193, "magnetic_order": "none"}, "notes_on_the_results": {"notes": ["VASP then ran HSE06 on seven of the defect's structures and on the perfect cell, with the atoms held. Those are the states that were stable in r²SCAN or might become so, and the hybrid hasn't tested any other charge. The valence-band top is the perfect cell's highest level, moved by r²SCAN's step from its k-point to the true top, and the gap of 4.6 eV is HSE06's by our DFT code.", "The study in r²SCAN has these doubts. A charge more negative than 0 would be unusual for this defect, and isn't counted. Whether a charge more negative than 0 is stable isn't known, since that turns on an energy that this method can't give. The hybrid ran only on its structures, so a level beside a charge of −2 isn't settled here either.", "As the Fermi level rises through the gap, the defect's charge seems to go from +2 to 0, then −2, then −3, then −4. (+2/0) lies 2.54 eV above the valence-band top and 2.06 eV below the conduction-band bottom. It takes more than one electron at once (negative U), and there the charge +1 lies 0.43 eV higher. (0/−2) isn't settled, and came out 3.36 eV above the valence-band top and 1.24 eV below the conduction-band bottom. It takes more than one electron at once (negative U), and there the charge −1 lies 0.62 eV higher. (−2/−3) isn't settled, and came out 4.56 eV above the valence-band top and 0.04 eV below the conduction-band bottom. (−3/−4) isn't settled, and came out 4.59 eV above the valence-band top and 0.01 eV below the conduction-band bottom.", "Counting from the valence-band top, the study from r²SCAN's energies, in the same gap, has (+2/0) at 2.46 eV; (0/−2) at 3.33 eV; (−2/−3) at 4.48 eV; (−3/−4) at 4.49 eV. Not all of that study's levels are settled.", "At a charge of +2, it has 3 N at 2.53 to 2.67 Å, 4 S at 2.72 to 3.14 Å and 1 C at 3.00 Å, and 2 S atoms have moved 0.7 to 0.9 Å away from it. At a charge of 0, it has 1 C at 2.41 Å, 3 S at 2.47 to 2.86 Å and 2 N at 2.57 Å, and one C atom has moved 0.9 Å off its site. At a charge of −2, it has 2 N at 2.39 to 2.74 Å, 1 C at 2.46 Å and 3 S at 2.55 to 2.95 Å, and one Ca atom has moved 1.6 Å off its site. At a charge of −3, with one unpaired electron and 84% of the atoms' spin on one C, one N and one S, it has 2 N at 2.34 to 2.44 Å, 3 C at 2.48 to 2.83 Å and 4 S at 2.65 to 3.19 Å, and 2 C atoms have moved 1.1 to 1.2 Å off their sites. At a charge of −4, it has 2 N at 2.36 Å, 2 C at 2.53 to 2.76 Å and 4 S at 2.63 to 3.20 Å, and 2 C atoms have moved 1.1 to 1.2 Å off their sites.", "At a charge of −2, HSE06 leaves a force of 0.9 eV/Å, net of any in the perfect cell, on an atom, so that state might gain up to some tenths of an eV by relaxing.", "At a charge of −4 at least one starting structure didn't settle, or rearranged the whole cell, and is left out. That near the conduction-band bottom, and at so high a charge, (−2/−3) and (−3/−4) may not lie in the gap at all, given the error of the correction for the cell's size. At a charge of −2 or −3 or −4 the defect has more electrons than its kind usually holds. The extra electrons may be trapped on the host's atoms beside it, and no run shows whether they would be lower if trapped far away.", "HSE06 often makes so wide a gap too narrow, by a few tenths of an eV or, in the widest, by over 2 eV, so levels may lie further from one edge or both than is given, and one just inside the true gap may be missed."], "on_the_method": {"known_error": "This sort of defect wasn't checked systematically, but donors' levels deeper than 0.1 eV were 0.3 eV from measured ones on average, and anion vacancies' 0.5 eV."}}, "run_times": {"this_property": ["Our DFT code, r²SCAN single point (14 atoms, 48 k-points): 9 s on 4 vCPUs (Intel Xeon Platinum 8488C).", "Our DFT code, HSE06 single point with band energies (14 atoms, 24 k-points, bands at 7 k-points): 73 s on 16 vCPUs (AMD EPYC).", "Our DFT code, r²SCAN single point with band energies (14 atoms, 75 k-points, bands at 4 k-points): 12 s on 4 vCPUs (AMD EPYC).", "Our DFT code, r²SCAN DFPT Γ-point phonons, permittivity and Born charges with their ground state (14 atoms, 48 k-points, further k-points of its own for the field's response): 26 s on 16 vCPUs (AMD EPYC).", "pydefect, finite-size charge corrections, 27 runs: 2 to 4 s each on 4 vCPUs, summing to 66 s.", "Its runs, timed or not, include those on the perfect crystal, and the semilocal search for the defect's structures."]}}